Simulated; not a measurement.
{"formula": "CuN2F2", "space_group": "C2/m", "property": "relaxed structure and formation energy", "method": {"name": "r²SCAN+rVV10", "program": "dft", "known_error": "On layered crystals in our tests, it missed measured formation enthalpies by 0.08 eV per atom and volumes by 1.9% on average; but in 131 F-rich crystals, r²SCAN+rVV10, mostly without a U, made every volume smaller than the measured one, by 6% on average. Its competing phases and elements may have used one too. Put on one zero, their energies agreed within 0.13 meV per atom in nine of ten, but about one magnetic run in fifty ended in another state."}, "notes": ["A learned potential took the relaxation's first steps, and DFT finished it. No distortion of lower symmetry was looked for, except any that an order of spins or orbitals brings, so the crystal may be unstable against one.", "The hull is built from a list of measured and predicted phases of these elements, in the same method. Most of those were relaxed by a learned potential and then loosely by DFT, which in a few left the potential's cell as it was.", "In our tests the cohesive energies of 22 transition metals missed by 0.4 eV per atom on average, and a compound carries its elements' errors in proportion.", "The formation energy is relative to fcc Cu, N₂ molecules and F₂ molecules.", "Our list of phases has no other structure of this formula, so none was compared.", "Its gap is called direct or indirect in the zone of the magnetic cell, which is 4 times as large as the crystal's primitive cell and folds its bands.", "Without a U, the gap in r²SCAN+rVV10 of a compound with moments on an open d shell can be several times too narrow.", "r²SCAN+rVV10 can choose the wrong magnetic order, or give one to a crystal that really has none."], "structure": {"cell": {"a": 6.167, "b": 2.944, "c": 7.69, "beta": 101.22}, "sites": [["Cu", "2a", 0, 0, 0], ["N", "4i", 0.0214, 0, 0.4343], ["F", "4i", 0.3351, 0, 0.8794]], "relaxed_in": "r²SCAN+rVV10", "before_relaxation": {"source": "a calculated one from the Alexandria database", "space_group": "C2/m", "cell": {"a": 6.563, "b": 2.98, "c": 8.234, "beta": 103.68}, "sites": [["Cu", "2a", 0, 0, 0], ["N", "4i", 0.0214, 0, 0.4386], ["F", "4i", 0.3371, 0, 0.8849]]}}, "values": {"formation_energy_eV_per_atom": -1.059, "energy_above_hull_meV_per_atom": 73, "cohesive_energy_eV_per_atom": 4.16, "band_gap_eV": 1.62, "gap_is_direct": false, "least_direct_gap_eV": 1.64, "density_g_per_cm3": 3.14, "volume_Å3_per_atom": 13.7, "magnetic_order": "antiferromagnetic", "kind_of_order_is_decided_in_this_method": true, "net_moment_μB_per_formula_unit": 0.0, "dimensions_of_bonding": 2, "is_polar": false, "nearest_neighbours_Å": {"N–N": 1.09, "Cu–F": 1.92}, "neighbours": {"Cu": "6 F (4 at 1.92 and 2 at 2.42 Å)", "N": "1 N at 1.09 Å", "F": "3 Cu (2 at 1.92 and 1 at 2.42 Å, the nearest two 100° apart)"}, "shortest_distances_of_other_pairs_Å": {"Cu–Cu": 2.94}, "lowest_mixture_of_other_formulas": [{"formula": "CuF2", "space_group": "P2_1/c", "share_of_atoms": 0.6, "formation_energy_eV_per_atom": -1.855, "structure_is_from": "the Materials Project"}, {"formula": "N2", "space_group": "P4_2/mnm", "share_of_atoms": 0.4, "formation_energy_eV_per_atom": -0.047, "structure_is_from": "the Materials Project"}], "energy_above_that_mixture_meV_per_atom": 73}, "notes_on_the_results": {"notes": ["Through its 6 F, Cu shares edges with 6 Cu. That count leaves out N.", "The strongest bonds, judged by their lengths, form layers and separate N₂ groups, and the shortest contact between those is N–F at 2.93 Å."]}, "run_times": {"relaxation_and_ground_state": ["The learned potential PET-MAD, first guess at the structure, which DFT may not use (5 atoms): 17 s on 4 vCPUs (AMD EPYC).", "r²SCAN+rVV10 single point, 11 runs: from 5 s (5 atoms, 144 k-points, light settings) to 12 s (5 atoms, 160 k-points, spin-polarised, light settings) on 4 vCPUs (AMD EPYC), summing to 1.7 min.", "r²SCAN+rVV10 single point, 12 runs (spin-polarised, light settings): from 6 s (20 atoms, 36 k-points) to 13 s (10 atoms, 294 k-points) on 16 vCPUs (AMD EPYC), summing to 1.7 min.", "r²SCAN+rVV10 relaxation (5 atoms, 120 k-points, spin-polarised, 11 steps): 19 s on 4 vCPUs (AMD EPYC).", "r²SCAN+rVV10 relaxation, 10 runs (spin-polarised): from 8 s (5 atoms, 540 k-points, 2 steps) to 28 s (20 atoms, 200 k-points, 2 steps) on 16 vCPUs (AMD EPYC), summing to 2.5 min.", "r²SCAN+rVV10 single point with band energies, 2 runs (20 atoms, 200 k-points, spin-polarised): 28 s (bands at 22 k-points) and 32 s (bands at 101 k-points) on 16 vCPUs (AMD EPYC).", "Together these used 92 vCPU-minutes."]}}